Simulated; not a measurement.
{"material": "ZnO with In on 12.5% of the cation sites and compensating vacancies on 6.25% of the cation sites, stress-free", "wanted": "its permittivity, stiffness and piezoelectric constants", "series": ["ZnO with 6 X on cation sites and 3 cation vacancies, in a cell of 48 formula units, stress-free: the element X changes", "ZnO with 2n In on cation sites and n cation vacancies, in a cell of 48 formula units, stress-free: the number n changes"], "method": "Plane-wave PAW DFT in our DFT code, at 0 K, in a neutral periodic cell of 48 formula units, Zn39In6O48, with a smooth cutoff centred at 570 eV (510 in HSE06). Structures were searched with the learned potential PET-MAD, and relaxed on the forces of r²SCAN+rVV10. The cations are in one fixed quasi-random arrangement. Vacancies and guest anions are on the lowest sites that a search of the stress-free phase found. The cell's a and c are relaxed, and it keeps its hexagonal shape. Values in r²SCAN, PBEsol, LDA and HSE06 are each relaxed again in that functional, on its own lattice. Gaps are between the last filled and the first empty level on four k-points that include Γ, after a search for lower electronic states. Optical permittivities and Born charges are by perturbation theory, on k-points that our DFT code refines. The ions' harmonic response, the stiffness and the Berry phases are by finite differences on a shifted 2×2×2 k-mesh, and in HSE06 on those four points.", "definitions": "Permittivities are relative and at fixed strain, stiffnesses are at fixed field, and piezoelectric constants are the proper ones. All are those of one domain, with no part from moving walls, hopping defects or a change of phase. Axis 3 is c, from a cation to the anion that it bonds along c, and the tensors are averaged about it. d33f = e33/C33 and e31f = e31 − e33·C13/C33 are a clamped film's, kt² = e33²/(e33² + ε₀·ε33·C33), and the sound speed is the longitudinal one at open circuit. The effective polar frequency is that at which one vibration with all the Born charges' strength would give the ions' part of the permittivity. The shifts are means along axis 3, for a field or a strain along it, and linearity is tested only there. Coordinations are Hoppe's effective ones.", "known_errors": ["Mean errors of r²SCAN+rVV10 against measurements at room temperature, with marks that were set beforehand: undoped wurtzites' stiffness, 5% on 15 values (mark 10%); undoped wurtzites' piezoelectric constants, 17% on 6 values (mark 20%); undoped wurtzites' static permittivity, 8% on 5 values (mark 15%); d33 in wurtzite alloys other than AlScN, 57% on 4 values (mark 30%), which misses; their gain in d33, 37% on 6 changes with doping (mark 50%); wurtzites' optical permittivity, 12% on 11 values (mark 10%) and 37% on 5 changes with doping (mark 50%), which misses.", "For ZnO and its alloys alone, the sizes were off by these amounts: static permittivity +12 to +18% (2 values); constants e +9 to +43% (3 values); constants d +71 to +122% (2 values); stiffness −19 to +14% (5 values); optical permittivity +13 to +20% (7 values).", "Most alloys' measured values are films' or resonators', and laboratories differ by up to about half, so that error may not all be the method's. Strained films, GaN's piezoelectric constants and hosts other than AlN, GaN and ZnO weren't checked against measurements.", "Against denser k-meshes, in three alloys, the semilocal permittivities, stiffnesses and e33 moved by 0.2% at most, and the shears' e by under 2%.", "In 8 polar cells VASP, along our DFT code's patterns of shifts, differed on average by 12.6% in the ions' part of ε33, 1.2% in e33 and 0.3% in C33.", "In 12 nitride alloys, the standard deviation between two or three quasi-random arrangements was 0 to 8% in e33, 1 to 12% in d33f and 0 to 5% in ε33."], "doubts": ["Some of these results are doubtful; see the notes after them."], "phases": {"wurtzite": {"static_permittivity_33": {"r²SCAN+rVV10": 11.35, "r²SCAN": 11.28, "PBEsol": 12.52, "LDA": 11.9, "HSE06": 10.48}, "static_permittivity_11": {"r²SCAN+rVV10": 9.2, "r²SCAN": 9.21, "PBEsol": 10.55, "LDA": 10.04, "HSE06": 8.4}, "optical_permittivity_33": {"r²SCAN+rVV10": 4.51, "r²SCAN": 4.45, "PBEsol": 5.4, "LDA": 5.24, "HSE06": 3.8}, "optical_permittivity_11": {"r²SCAN+rVV10": 4.46, "r²SCAN": 4.4, "PBEsol": 5.45, "LDA": 5.28, "HSE06": 3.73}, "e33_C_per_m2": {"r²SCAN+rVV10": 1.5, "r²SCAN": 1.41, "PBEsol": 1.37, "LDA": 1.42, "HSE06": 1.33}, "e31_C_per_m2": {"r²SCAN+rVV10": -0.46, "r²SCAN": -0.44, "PBEsol": -0.43, "LDA": -0.47, "HSE06": -0.39}, "e15_C_per_m2": {"r²SCAN+rVV10": -0.4, "r²SCAN": -0.38, "PBEsol": -0.38, "LDA": -0.41, "HSE06": -0.33}, "d33_pm_per_V": {"r²SCAN+rVV10": 19.4, "r²SCAN": 17.1, "PBEsol": 16.8, "LDA": 16.6, "HSE06": 14.6}, "d31_pm_per_V": {"r²SCAN+rVV10": -7.9, "r²SCAN": -7.0, "PBEsol": -7.0, "LDA": -7.0, "HSE06": -5.8}, "d15_pm_per_V": {"r²SCAN+rVV10": -12.3, "r²SCAN": -11.0, "PBEsol": -11.6, "LDA": -12.3, "HSE06": -8.5}, "d33f_pm_per_V": {"r²SCAN+rVV10": 10.04, "r²SCAN": 9.22, "PBEsol": 9.09, "LDA": 8.74, "HSE06": 8.46}, "e31f_C_per_m2": {"r²SCAN+rVV10": -1.35, "r²SCAN": -1.24, "PBEsol": -1.19, "LDA": -1.27, "HSE06": -1.09}, "thickness_coupling_kt2_percent": {"r²SCAN+rVV10": 13.0, "r²SCAN": 11.6, "PBEsol": 10.1, "LDA": 10.6, "HSE06": 10.8}, "C33_GPa": {"r²SCAN+rVV10": 149, "r²SCAN": 153, "PBEsol": 150, "LDA": 163, "HSE06": 157}, "C11_GPa": {"r²SCAN+rVV10": 168, "r²SCAN": 169, "PBEsol": 162, "LDA": 175, "HSE06": 175}, "C12_GPa": {"r²SCAN+rVV10": 108, "r²SCAN": 104, "PBEsol": 99, "LDA": 110, "HSE06": 100}, "C13_GPa": {"r²SCAN+rVV10": 88, "r²SCAN": 87, "PBEsol": 83, "LDA": 91, "HSE06": 83}, "C44_GPa": {"r²SCAN+rVV10": 33, "r²SCAN": 35, "PBEsol": 33, "LDA": 34, "HSE06": 39}, "sound_speed_along_c_km_per_s": {"r²SCAN+rVV10": 5.45, "r²SCAN": 5.51, "PBEsol": 5.4, "LDA": 5.53, "HSE06": 5.59}, "gap_eV": {"r²SCAN+rVV10": 0.97, "r²SCAN": 1.0, "PBEsol": 0.48, "LDA": 0.54, "HSE06": 2.19}, "lattice_constants_A": {"r²SCAN+rVV10": [3.285, 5.128], "r²SCAN": [3.295, 5.154], "PBEsol": [3.289, 5.157], "LDA": [3.247, 5.096], "HSE06": [3.308, 5.175]}, "what_explains_them_in_r²SCAN+rVV10": {"c_over_a": 1.561, "mean_u": 0.4033, "least_and_most_buckling_of_a_column_A": [-0.03, 0.6], "volume_per_cation_site_A3": 23.96, "density_g_per_cm3": 5.786, "by_element": {"Zn": {"coordination": 4.0, "bond_A": 1.969, "bader_charge_e": 1.29, "born_charge_11_33_e": [2.1, 2.13], "shift_against_O_pm_per_MV_per_cm": 0.4, "shift_against_O_pm_per_percent_of_strain": 1.37}, "In": {"coordination": 4.2, "bond_A": 2.075, "bader_charge_e": 1.87, "born_charge_11_33_e": [2.88, 3.21], "shift_against_O_pm_per_MV_per_cm": 0.64, "shift_against_O_pm_per_percent_of_strain": 1.54}, "O": {"coordination": 3.7, "bond_A": 1.98, "bader_charge_e": -1.28, "born_charge_11_33_e": [-2.07, -2.13]}}, "largest_shear_stress_that_the_held_shape_leaves_GPa": 0.3, "vacancies'_and_guest_anions'_sites": [{"what": "cation vacancy", "bonded_sites": ["O", "O", "O", "O"], "nearest_dopant_A": 3.2, "nearest_vacancy_A": 3.2}, {"what": "cation vacancy", "bonded_sites": ["O", "O", "O", "O"], "nearest_dopant_A": 3.2, "nearest_vacancy_A": 3.3}, {"what": "cation vacancy", "bonded_sites": ["O", "O", "O", "O"], "nearest_dopant_A": 3.2, "nearest_vacancy_A": 3.2}], "effective_polar_frequency_11_33_per_cm": [381, 326], "ions'_part_of_the_permittivity_33": {"linear": 6.84, "between fields of ±1 MV/cm": 6.84}, "with_the_ions_clamped": {"e33_C_per_m2": -0.51, "C33_GPa": 287}, "ions'_part_of_e33_C_per_m2": {"linear": 2.01, "between strains of ±0.5%": 2.01}}}}, "changes": {"from": "ZnO, stress-free", "the wurtzite phase's static permittivity along c": {"r²SCAN+rVV10": 1.83, "r²SCAN": 1.63, "PBEsol": 1.66, "LDA": 1.79, "HSE06": 1.44, "methods_agree_on_the_sign": "yes"}, "the wurtzite phase's e33, in C/m²": {"r²SCAN+rVV10": 0.17, "r²SCAN": 0.15, "PBEsol": 0.12, "LDA": 0.1, "HSE06": 0.17, "methods_agree_on_the_sign": "yes"}, "the wurtzite phase's d33 with its plane clamped, in pm/V": {"r²SCAN+rVV10": 4.09, "r²SCAN": 3.51, "PBEsol": 3.34, "LDA": 3.23, "HSE06": 3.16, "methods_agree_on_the_sign": "yes"}, "the wurtzite phase's thickness coupling kt², in %": {"r²SCAN+rVV10": 4.4, "r²SCAN": 3.8, "PBEsol": 3.2, "LDA": 3.1, "HSE06": 3.7, "methods_agree_on_the_sign": "yes"}, "the wurtzite phase's C33, in GPa": {"r²SCAN+rVV10": -74, "r²SCAN": -68, "PBEsol": -67, "LDA": -76, "HSE06": -62, "methods_agree_on_the_sign": "yes"}}, "r²SCAN+rVV10_structure_of_the_wurtzite_phase": {"cell_A": [[9.854, 0.0, 0.0], [0.0, 11.378, 0.0], [0.0, 0.0, 10.257]], "fractional_positions": {"Zn": "0.0011 0.9986 0.0061; 0.1650 0.2498 0.0036; 0.9999 0.1614 0.2598; 0.1507 0.4125 0.2396; 0.9956 0.9994 0.5063; 0.1651 0.2612 0.5065; 0.0010 0.1664 0.7549; 0.1616 0.4119 0.7676; 0.9976 0.5011 0.0014; 0.1712 0.7440 0.0135; 0.0030 0.6643 0.2523; 0.1638 0.9119 0.2444; 0.0056 0.4983 0.5070; 0.1596 0.7476 0.4914; 0.9949 0.6655 0.7542; 0.1607 0.9191 0.7639; 0.3313 0.0041 0.0127; 0.5018 0.2571 0.0119; 0.3329 0.1791 0.2449; 0.5112 0.2485 0.4864; 0.3326 0.1677 0.7614; 0.3428 0.4995 0.0239; 0.4892 0.7540 0.0014; 0.4971 0.9201 0.2464; 0.5099 0.7553 0.5028; 0.5035 0.9251 0.7605; 0.6676 0.9996 0.0051; 0.8348 0.2451 0.0007; 0.6643 0.1573 0.2499; 0.6757 0.9981 0.5045; 0.8368 0.2443 0.5091; 0.6699 0.1625 0.7582; 0.8403 0.4144 0.7518; 0.6632 0.4978 0.9723; 0.8376 0.7520 0.0016; 0.8368 0.9137 0.2550; 0.8322 0.7443 0.5029; 0.6729 0.6761 0.7605; 0.8359 0.9172 0.7547", "In": "0.3296 0.0051 0.4967; 0.5042 0.4146 0.7125; 0.3595 0.5069 0.4087; 0.3286 0.6664 0.7291; 0.8097 0.4123 0.2614; 0.6519 0.6661 0.2402", "O": "0.9976 0.9999 0.1979; 0.1585 0.2457 0.1958; 0.0073 0.1639 0.4524; 0.1687 0.4195 0.4370; 0.0003 0.0014 0.6983; 0.1674 0.2487 0.6993; 0.0020 0.1634 0.9467; 0.1683 0.4182 0.9593; 0.9863 0.4995 0.1951; 0.1542 0.7526 0.1977; 0.9975 0.6624 0.4465; 0.1588 0.9145 0.4432; 0.0040 0.4999 0.7000; 0.1518 0.7594 0.6921; 0.0011 0.6666 0.9456; 0.1695 0.9151 0.9534; 0.3279 0.0052 0.2086; 0.5049 0.2374 0.1976; 0.3318 0.1783 0.4432; 0.5084 0.4148 0.4998; 0.3301 0.9988 0.7002; 0.5017 0.2307 0.6899; 0.3329 0.1677 0.9514; 0.4903 0.4130 0.9318; 0.3200 0.4935 0.2108; 0.4875 0.7614 0.1896; 0.3368 0.6721 0.4978; 0.5059 0.9212 0.4446; 0.3162 0.4912 0.6966; 0.5091 0.7602 0.7003; 0.3316 0.6631 0.9379; 0.4961 0.9230 0.9500; 0.6705 0.9923 0.1969; 0.8332 0.2398 0.1958; 0.6746 0.1611 0.4445; 0.8527 0.4042 0.4537; 0.6699 0.9983 0.6967; 0.8336 0.2476 0.7011; 0.6659 0.1655 0.9490; 0.8390 0.4098 0.9490; 0.6601 0.4995 0.1690; 0.8362 0.7498 0.1947; 0.6659 0.6783 0.4394; 0.8369 0.9132 0.4479; 0.6775 0.5080 0.7473; 0.8352 0.7533 0.6957; 0.6639 0.6764 0.9559; 0.8347 0.9182 0.9466"}}, "notes_on_the_results": {"doubts": ["In PBEsol and LDA the wurtzite phase's gap is under 0.6 eV, where a functional's error in the gap can weigh heavily on the responses."]}, "run_times": ["one phase's search with PET-MAD, and its r²SCAN+rVV10 relaxations in our DFT code, 2 runs (93 atoms): 497 to 1,678 s each on 8 vCPUs (AMD EPYC).", "r²SCAN+rVV10 relaxations and responses to fields and strains, for 1 phase, in our DFT code (93 atoms): 9,886 s on 16 vCPUs (Intel Xeon).", "the phases relaxed again in r²SCAN, in our DFT code, with steps from PET-MAD (93 atoms): 68 s on 8 vCPUs (AMD EPYC).", "r²SCAN relaxations and responses to fields and strains, for 1 phase, in our DFT code (93 atoms): 3,244 s on 16 vCPUs (AMD EPYC).", "the phases relaxed again in PBEsol, in our DFT code, with steps from PET-MAD (93 atoms): 43 s on 8 vCPUs (AMD EPYC).", "PBEsol relaxations and responses to fields and strains, for 1 phase, in our DFT code (93 atoms): 2,391 s on 16 vCPUs (AMD EPYC).", "the phases relaxed again in LDA, in our DFT code, with steps from PET-MAD (93 atoms): 56 s on 8 vCPUs (Intel Xeon).", "LDA relaxations and responses to fields and strains, for 1 phase, in our DFT code (93 atoms): 7,966 s on 16 vCPUs (Intel Xeon).", "HSE06 relaxations and responses to fields and strains, for 1 phase, in our DFT code (93 atoms): 9,745 s on 16 vCPUs (AMD EPYC)."]}